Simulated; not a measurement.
{"formula": "KCu2Sc3Se6", "space_group": "C2/m", "property": "Bader charges", "method": {"name": "r²SCAN, with Bader's analysis of the density", "program": "our DFT code", "known_error": "In our tests on over 100 crystals, our DFT code's and VASP's mean charges of an element differed by 0.01 e in the median, and by about 0.3 e at most, in perchlorates, where our DFT code's match a calculation with all the electrons."}, "notes": ["Sites are numbered by element in the order of the structure's list, and are given only where an element's atoms differ by 0.05 e or more.", "A Bader charge is not an oxidation state: in a salt it's usually smaller, and in an alloy it also counts how the atoms share the space.", "Our own script averages the atoms' charges, and gives any maximum of the density on a bond between two like atoms of a non-metal or metalloid to those atoms.", "The remaining notes are on the crystal's structure and ground state.", "r²SCAN puts Cu's and Ag's filled d levels too high, so such a compound's gap is typically 0.6 to 1.1 eV too narrow, and can close."], "structure": {"cell": {"a": 16.455, "b": 3.884, "c": 9.844, "beta": 114.31}, "sites": [["K", "2a", 0, 0, 0], ["Cu", "4i", 0.2816, 0, 0.0843], ["Sc", "2c", 0, 0, 0.5], ["Sc", "4i", 0.2827, 0, 0.3617], ["Se", "4i", 0.1427, 0, 0.4339], ["Se", "4i", 0.3014, 0, 0.8546], ["Se", "4i", 0.4262, 0, 0.2954]], "relaxed_in": "r²SCAN", "starting_structure": "a calculated one from the Open Quantum Materials Database"}, "values": {"mean_charges_e": {"K": 0.87, "Cu": 0.32, "Sc": 1.78, "Se": -1.14}, "charges_of_unlike_sites_e": {"Se1": -1.25, "Se2": -1.02, "Se3": -1.15}, "mean_basin_volumes_Å3": {"K": 25.7, "Cu": 13.9, "Sc": 10.6, "Se": 33.6}}, "ground_state": {"method": "r²SCAN", "program": "our DFT code", "energy_above_hull_meV_per_atom": 13, "magnetic_order": "none"}, "run_times": {"this_property": ["Our DFT code, r²SCAN single point with Bader charges (12 atoms, 144 k-points): 59 s on 4 vCPUs (Intel Xeon)."]}}